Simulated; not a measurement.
{"formula": "La2RuAg", "space_group": "P2/m", "property": "Mössbauer parameters", "of": {"nucleus": "99Ru"}, "method": {"name": "r²SCAN", "program": "dft", "known_error": "In our tests its isomer shifts missed 11 measured ones by 0.06 mm/s on average, of a range of 1.9."}, "notes": ["The parameters are for atoms at rest. Velocities are for the γ ray of 89.4 keV. The coupling is eQVzz, for the excited level's tabulated quadrupole moment Q of +231 mb (Stone, IAEA, INDC(NDS)-0833, 2021).", "The isomer shift is against Ru metal, from the density at the nucleus by a straight line that is fitted to the measured shifts of 11 sites. Four of those are complex ions, which we calculated in salts of our own choice. We haven't compared this nucleus's calculated couplings with measured ones."], "structure": {"cell": {"a": 3.482, "b": 3.792, "c": 7.762, "beta": 98.31}, "sites": [["La", "2m", 0.4102, 0, 0.2214], ["Ru", "1b", 0, 0.5, 0], ["Ag", "1f", 0, 0.5, 0.5]], "relaxed_in": "r²SCAN", "starting_structure": "a calculated one from the Alexandria database"}, "values": {"sites": {"Ru": {"isomer_shift_mm_per_s": 0.03, "quadrupole_coupling_mm_per_s": -0.84, "Vzz_1e21_V_per_m2": -10.9, "asymmetry": 0.22, "Vzz_axis": "at 87° to its shortest bond (to La)"}}}, "ground_state": {"method": "r²SCAN", "program": "dft", "energy_above_hull_meV_per_atom": 42, "magnetic_order": "none"}, "notes_on_the_results": {"notes": ["By Löwdin's projections, Ru's d orbitals hold 7.48 electrons, and dxy + dx²−y² − (dxz + dyz)/2 − dz² is +0.12, with z along the axis of Vzz. These counts move charge from anions to cations, so they compare only between sites with like neighbours, and to about 0.03 electron. A positive imbalance makes Vzz more positive, but uneven p orbitals, which aren't counted, often outweigh it."]}, "run_times": {"this_property": ["r²SCAN single point with electric field gradients, 2 runs (4 atoms): 22 s (3,888 k-points) and 58 s (10,032 k-points) on 16 vCPUs (AMD EPYC).", "r²SCAN single point (4 atoms, 2,016 k-points): 16 s on 16 vCPUs (AMD EPYC).", "Together these used 26 vCPU-minutes."]}}